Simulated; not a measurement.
{"series": "A free film of a compound in the phase polar orthorhombic (Pca2₁) with (100) faces, 6 layers of cations thick, at its crystal's own lattice, with 1 × (O replaced by NH) on each face of the cell", "what_changes": "the compound", "about": "These values are gathered from the members' own records, and the series may have further members that aren't given here. A pair of members is compared in the methods that have both. The methods disagree on it if two put it in opposite orders, each by more than any stated margin, and it's otherwise too close to tell if one is within that margin. Signs are counted likewise. A percentage is null where the mean size is within the margin. Agreement between methods doesn't show that they're right.", "quantities": [{"quantity": "the mean surface energy of its two faces, against free NH3 and H2O at 0 K, in J/m²", "methods_and_checks": ["Single points, in VASP unless another code is named, on r²SCAN+rVV10 structures that the learned potential PET-MAD searched, at 0 K with static nuclei. One-shot HSE06 is HSE06's energy and levels on r²SCAN+rVV10's orbitals, without self-consistency. It hasn't been checked against measurements. A search with twice the effort, from another seed, found a lower form, by over 0.02 J/m², in 3 of 34 films with an ending or moved ions that keep their phase. The largest gain was 0.09 J/m², or 8% of their mean surface energy. The records give the forms so found, but a film with no such start may have missed as much."], "members": [{"member": "HfO2", "note": "The bare film that its change counts from is only metastable, 0.06 J/m² over one that has left the phase, in r²SCAN+rVV10.", "r²SCAN+rVV10": 2.629, "r²SCAN": 2.371, "PBEsol": 2.242, "LDA": 2.497, "one-shot HSE06": 2.155, "HSE06": 2.147}, {"member": "ZrO2", "note": "The bare film that its change counts from is only metastable, 0.03 J/m² over one that has left the phase, in r²SCAN+rVV10.", "r²SCAN+rVV10": 2.446, "r²SCAN": 2.21, "PBEsol": 2.109, "LDA": 2.367, "one-shot HSE06": 2.035, "HSE06": 2.039}, {"member": "Hf0.5Zr0.5O2", "note": "The bare film that its change counts from is only metastable, 0.04 J/m² over one that has left the phase, in r²SCAN+rVV10.", "r²SCAN+rVV10": 2.535, "r²SCAN": 2.288, "PBEsol": 2.174, "LDA": 2.432, "one-shot HSE06": 2.094, "HSE06": 2.091}], "agreement": {"margin": 0.02, "all methods": {"on_each_member's_sign": {"agree": 3, "disagree": 0}, "on_each_pair's_order": {"agree": 3, "disagree": 0}}, "r²SCAN against r²SCAN+rVV10": {"on_each_member's_sign": {"agree": 3, "disagree": 0}, "on_each_pair's_order": {"agree": 3, "disagree": 0}, "mean_difference": -0.247, "mean_absolute_difference_as_percent_of_the_mean_size": 9.7, "mean_absolute_difference_in_changes_between_members_as_percent_of_their_mean_size": 12.0}, "PBEsol against r²SCAN+rVV10": {"on_each_member's_sign": {"agree": 3, "disagree": 0}, "on_each_pair's_order": {"agree": 3, "disagree": 0}, "mean_difference": -0.362, "mean_absolute_difference_as_percent_of_the_mean_size": 14.3, "mean_absolute_difference_in_changes_between_members_as_percent_of_their_mean_size": 27.3}, "LDA against r²SCAN+rVV10": {"on_each_member's_sign": {"agree": 3, "disagree": 0}, "on_each_pair's_order": {"agree": 3, "disagree": 0}, "mean_difference": -0.105, "mean_absolute_difference_as_percent_of_the_mean_size": 4.1, "mean_absolute_difference_in_changes_between_members_as_percent_of_their_mean_size": 29.0}, "one-shot HSE06 against r²SCAN+rVV10": {"on_each_member's_sign": {"agree": 3, "disagree": 0}, "on_each_pair's_order": {"agree": 3, "disagree": 0}, "mean_difference": -0.442, "mean_absolute_difference_as_percent_of_the_mean_size": 17.4, "mean_absolute_difference_in_changes_between_members_as_percent_of_their_mean_size": 34.4}, "HSE06 against r²SCAN+rVV10": {"on_each_member's_sign": {"agree": 3, "disagree": 0}, "on_each_pair's_order": {"agree": 3, "disagree": 0}, "mean_difference": -0.444, "mean_absolute_difference_as_percent_of_the_mean_size": 17.5, "mean_absolute_difference_in_changes_between_members_as_percent_of_their_mean_size": 41.0}}}, {"quantity": "the film's energy over the compound's usual crystal, against free NH3 and H2O at 0 K, in meV per cation", "methods_and_checks": ["Single points, in VASP unless another code is named, on r²SCAN+rVV10 structures that the learned potential PET-MAD searched, at 0 K with static nuclei. One-shot HSE06 is HSE06's energy and levels on r²SCAN+rVV10's orbitals, without self-consistency. It hasn't been checked against measurements. A search with twice the effort, from another seed, found a lower form, by over 0.02 J/m², in 3 of 34 films with an ending or moved ions that keep their phase. The largest gain was 0.09 J/m², or 8% of their mean surface energy. The records give the forms so found, but a film with no such start may have missed as much."], "members": [{"member": "HfO2", "note": "The bare film that its change counts from is only metastable, 0.06 J/m² over one that has left the phase, in r²SCAN+rVV10.", "r²SCAN+rVV10": 735.8, "r²SCAN": 684.9, "PBEsol": 649.3, "LDA": 704.7, "one-shot HSE06": 638.2, "HSE06": 636.6}, {"member": "ZrO2", "note": "The bare film that its change counts from is only metastable, 0.03 J/m² over one that has left the phase, in r²SCAN+rVV10.", "r²SCAN+rVV10": 689.8, "r²SCAN": 641.8, "PBEsol": 617.0, "LDA": 673.8, "one-shot HSE06": 607.3, "HSE06": 608.5}, {"member": "Hf0.5Zr0.5O2", "note": "The bare film that its change counts from is only metastable, 0.04 J/m² over one that has left the phase, in r²SCAN+rVV10.", "r²SCAN+rVV10": 711.2, "r²SCAN": 661.6, "PBEsol": 632.0, "LDA": 688.5, "one-shot HSE06": 621.5, "HSE06": 621.3}], "agreement": {"margin": 3.0, "all methods": {"on_each_member's_sign": {"agree": 3, "disagree": 0}, "on_each_pair's_order": {"agree": 3, "disagree": 0}}, "r²SCAN against r²SCAN+rVV10": {"on_each_member's_sign": {"agree": 3, "disagree": 0}, "on_each_pair's_order": {"agree": 3, "disagree": 0}, "mean_difference": -49.5, "mean_absolute_difference_as_percent_of_the_mean_size": 6.9, "mean_absolute_difference_in_changes_between_members_as_percent_of_their_mean_size": 6.3}, "PBEsol against r²SCAN+rVV10": {"on_each_member's_sign": {"agree": 3, "disagree": 0}, "on_each_pair's_order": {"agree": 3, "disagree": 0}, "mean_difference": -79.5, "mean_absolute_difference_as_percent_of_the_mean_size": 11.2, "mean_absolute_difference_in_changes_between_members_as_percent_of_their_mean_size": 29.8}, "LDA against r²SCAN+rVV10": {"on_each_member's_sign": {"agree": 3, "disagree": 0}, "on_each_pair's_order": {"agree": 3, "disagree": 0}, "mean_difference": -23.3, "mean_absolute_difference_as_percent_of_the_mean_size": 3.3, "mean_absolute_difference_in_changes_between_members_as_percent_of_their_mean_size": 32.8}, "one-shot HSE06 against r²SCAN+rVV10": {"on_each_member's_sign": {"agree": 3, "disagree": 0}, "on_each_pair's_order": {"agree": 3, "disagree": 0}, "mean_difference": -89.9, "mean_absolute_difference_as_percent_of_the_mean_size": 12.6, "mean_absolute_difference_in_changes_between_members_as_percent_of_their_mean_size": 32.8}, "HSE06 against r²SCAN+rVV10": {"on_each_member's_sign": {"agree": 3, "disagree": 0}, "on_each_pair's_order": {"agree": 3, "disagree": 0}, "mean_difference": -90.1, "mean_absolute_difference_as_percent_of_the_mean_size": 12.7, "mean_absolute_difference_in_changes_between_members_as_percent_of_their_mean_size": 38.9}}}, {"quantity": "the film's gap, in eV", "methods_and_checks": ["Single points, in VASP unless another code is named, on r²SCAN+rVV10 structures that the learned potential PET-MAD searched, at 0 K with static nuclei. One-shot HSE06 is HSE06's energy and levels on r²SCAN+rVV10's orbitals, without self-consistency. The crystals' ionisation energies in HSE06, one-shot or self-consistent, against 9 from photoemission on oxides and GaN: 7% off on average (our mark is 10%), and 3 are too large in size; the changes between them are 71% off (mark 50%), and 24 of 27 go the right way. This missed our marks. A search with twice the effort, from another seed, found a lower form, by over 0.02 J/m², in 3 of 34 films with an ending or moved ions that keep their phase. The largest gain was 0.09 J/m², or 8% of their mean surface energy. The records give the forms so found, but a film with no such start may have missed as much. With hydrogen on the faces, the levels depend on which of several nearly tied arrangements is lowest. In 33 of our first 94 watered films with several forms, those within 0.1 eV of each other differed by over 0.5 eV in the vacuum's step, and by up to 1.9 eV, or 30% of an ionisation energy. One-shot gaps are wider than self-consistent ones by 10% in TiO2, 32% in CeO2, and within 5% of them in our other compounds that had both."], "members": [{"member": "HfO2", "note": "The bare film that its change counts from is only metastable, 0.06 J/m² over one that has left the phase, in r²SCAN+rVV10.", "r²SCAN+rVV10": 3.43, "one-shot HSE06": 4.43, "HSE06": 4.35}, {"member": "ZrO2", "note": "The bare film that its change counts from is only metastable, 0.03 J/m² over one that has left the phase, in r²SCAN+rVV10.", "r²SCAN+rVV10": 3.09, "one-shot HSE06": 4.07, "HSE06": 3.99}, {"member": "Hf0.5Zr0.5O2", "note": "The bare film that its change counts from is only metastable, 0.04 J/m² over one that has left the phase, in r²SCAN+rVV10.", "r²SCAN+rVV10": 3.02, "one-shot HSE06": 4.02, "HSE06": 3.94}], "agreement": {"margin": 0.05, "all methods": {"on_each_member's_sign": {"agree": 3, "disagree": 0}, "on_each_pair's_order": {"agree": 2, "disagree": 0, "too_close_to_tell": 1}}, "one-shot HSE06 against r²SCAN+rVV10": {"on_each_member's_sign": {"agree": 3, "disagree": 0}, "on_each_pair's_order": {"agree": 2, "disagree": 0, "too_close_to_tell": 1}, "mean_difference": 0.993, "mean_absolute_difference_as_percent_of_the_mean_size": 31.2, "mean_absolute_difference_in_changes_between_members_as_percent_of_their_mean_size": 4.9}, "HSE06 against r²SCAN+rVV10": {"on_each_member's_sign": {"agree": 3, "disagree": 0}, "on_each_pair's_order": {"agree": 2, "disagree": 0, "too_close_to_tell": 1}, "mean_difference": 0.913, "mean_absolute_difference_as_percent_of_the_mean_size": 28.7, "mean_absolute_difference_in_changes_between_members_as_percent_of_their_mean_size": 4.9}}}, {"quantity": "the crystal's ionisation energy through the film's faces, as their mean, in eV", "methods_and_checks": ["Single points, in VASP unless another code is named, on r²SCAN+rVV10 structures that the learned potential PET-MAD searched, at 0 K with static nuclei. One-shot HSE06 is HSE06's energy and levels on r²SCAN+rVV10's orbitals, without self-consistency. The crystals' ionisation energies in HSE06, one-shot or self-consistent, against 9 from photoemission on oxides and GaN: 7% off on average (our mark is 10%), and 3 are too large in size; the changes between them are 71% off (mark 50%), and 24 of 27 go the right way. This missed our marks. A search with twice the effort, from another seed, found a lower form, by over 0.02 J/m², in 3 of 34 films with an ending or moved ions that keep their phase. The largest gain was 0.09 J/m², or 8% of their mean surface energy. The records give the forms so found, but a film with no such start may have missed as much. With hydrogen on the faces, the levels depend on which of several nearly tied arrangements is lowest. In 33 of our first 94 watered films with several forms, those within 0.1 eV of each other differed by over 0.5 eV in the vacuum's step, and by up to 1.9 eV, or 30% of an ionisation energy. One-shot gaps are wider than self-consistent ones by 10% in TiO2, 32% in CeO2, and within 5% of them in our other compounds that had both."], "members": [{"member": "HfO2", "note": "The bare film that its change counts from is only metastable, 0.06 J/m² over one that has left the phase, in r²SCAN+rVV10.", "r²SCAN+rVV10": 6.93, "one-shot HSE06": 7.68, "HSE06": 7.67}, {"member": "ZrO2", "note": "The bare film that its change counts from is only metastable, 0.03 J/m² over one that has left the phase, in r²SCAN+rVV10.", "r²SCAN+rVV10": 6.76, "one-shot HSE06": 7.51, "HSE06": 7.52}, {"member": "Hf0.5Zr0.5O2", "note": "The bare film that its change counts from is only metastable, 0.04 J/m² over one that has left the phase, in r²SCAN+rVV10.", "r²SCAN+rVV10": 6.83, "one-shot HSE06": 7.58, "HSE06": 7.57}], "agreement": {"margin": 0.05, "all methods": {"on_each_member's_sign": {"agree": 3, "disagree": 0}, "on_each_pair's_order": {"agree": 2, "disagree": 0, "too_close_to_tell": 1}}, "one-shot HSE06 against r²SCAN+rVV10": {"on_each_member's_sign": {"agree": 3, "disagree": 0}, "on_each_pair's_order": {"agree": 3, "disagree": 0}, "mean_difference": 0.75, "mean_absolute_difference_as_percent_of_the_mean_size": 11.0, "mean_absolute_difference_in_changes_between_members_as_percent_of_their_mean_size": 0.0}, "HSE06 against r²SCAN+rVV10": {"on_each_member's_sign": {"agree": 3, "disagree": 0}, "on_each_pair's_order": {"agree": 2, "disagree": 0, "too_close_to_tell": 1}, "mean_difference": 0.747, "mean_absolute_difference_as_percent_of_the_mean_size": 10.9, "mean_absolute_difference_in_changes_between_members_as_percent_of_their_mean_size": 11.8}}}, {"quantity": "the energy of the change from the bare film, against free NH3 and H2O at 0 K, in eV for each (O replaced by NH)", "methods_and_checks": ["Single points, in VASP unless another code is named, on r²SCAN+rVV10 structures that the learned potential PET-MAD searched, at 0 K with static nuclei. One-shot HSE06 is HSE06's energy and levels on r²SCAN+rVV10's orbitals, without self-consistency. It hasn't been checked against measurements. A search with twice the effort, from another seed, found a lower form, by over 0.02 J/m², in 3 of 34 films with an ending or moved ions that keep their phase. The largest gain was 0.09 J/m², or 8% of their mean surface energy. The records give the forms so found, but a film with no such start may have missed as much."], "members": [{"member": "HfO2", "note": "The bare film that its change counts from is only metastable, 0.06 J/m² over one that has left the phase, in r²SCAN+rVV10.", "r²SCAN+rVV10": 1.013, "r²SCAN": 1.056, "PBEsol": 0.961, "LDA": 0.922, "one-shot HSE06": 0.984, "HSE06": 0.981}, {"member": "ZrO2", "note": "The bare film that its change counts from is only metastable, 0.03 J/m² over one that has left the phase, in r²SCAN+rVV10.", "r²SCAN+rVV10": 1.093, "r²SCAN": 1.133, "PBEsol": 1.048, "LDA": 1.012, "one-shot HSE06": 1.065, "HSE06": 1.069}, {"member": "Hf0.5Zr0.5O2", "note": "The bare film that its change counts from is only metastable, 0.04 J/m² over one that has left the phase, in r²SCAN+rVV10.", "r²SCAN+rVV10": 1.053, "r²SCAN": 1.092, "PBEsol": 1.004, "LDA": 0.971, "one-shot HSE06": 1.022, "HSE06": 1.023}], "agreement": {"margin": 0.03, "all methods": {"on_each_member's_sign": {"agree": 3, "disagree": 0}, "on_each_pair's_order": {"agree": 3, "disagree": 0}}, "r²SCAN against r²SCAN+rVV10": {"on_each_member's_sign": {"agree": 3, "disagree": 0}, "on_each_pair's_order": {"agree": 3, "disagree": 0}, "mean_difference": 0.0407, "mean_absolute_difference_as_percent_of_the_mean_size": 3.9, "mean_absolute_difference_in_changes_between_members_as_percent_of_their_mean_size": 5.0}, "PBEsol against r²SCAN+rVV10": {"on_each_member's_sign": {"agree": 3, "disagree": 0}, "on_each_pair's_order": {"agree": 3, "disagree": 0}, "mean_difference": -0.0487, "mean_absolute_difference_as_percent_of_the_mean_size": 4.6, "mean_absolute_difference_in_changes_between_members_as_percent_of_their_mean_size": 8.8}, "LDA against r²SCAN+rVV10": {"on_each_member's_sign": {"agree": 3, "disagree": 0}, "on_each_pair's_order": {"agree": 3, "disagree": 0}, "mean_difference": -0.0847, "mean_absolute_difference_as_percent_of_the_mean_size": 8.0, "mean_absolute_difference_in_changes_between_members_as_percent_of_their_mean_size": 12.5}, "one-shot HSE06 against r²SCAN+rVV10": {"on_each_member's_sign": {"agree": 3, "disagree": 0}, "on_each_pair's_order": {"agree": 3, "disagree": 0}, "mean_difference": -0.0293, "mean_absolute_difference_as_percent_of_the_mean_size": 2.8, "mean_absolute_difference_in_changes_between_members_as_percent_of_their_mean_size": 3.7}, "HSE06 against r²SCAN+rVV10": {"on_each_member's_sign": {"agree": 3, "disagree": 0}, "on_each_pair's_order": {"agree": 3, "disagree": 0}, "mean_difference": -0.0287, "mean_absolute_difference_as_percent_of_the_mean_size": 2.7, "mean_absolute_difference_in_changes_between_members_as_percent_of_their_mean_size": 10.0}}}, {"quantity": "the mean surface stress, in N/m", "methods_and_checks": ["Single points, in VASP unless another code is named, on r²SCAN+rVV10 structures that the learned potential PET-MAD searched, at 0 K with static nuclei. One-shot HSE06 is HSE06's energy and levels on r²SCAN+rVV10's orbitals, without self-consistency. It hasn't been checked against measurements. A search with twice the effort, from another seed, found a lower form, by over 0.02 J/m², in 3 of 34 films with an ending or moved ions that keep their phase. The largest gain was 0.09 J/m², or 8% of their mean surface energy. The records give the forms so found, but a film with no such start may have missed as much."], "members": [{"member": "HfO2", "note": "The bare film that its change counts from is only metastable, 0.06 J/m² over one that has left the phase, in r²SCAN+rVV10.", "r²SCAN+rVV10": 0.27}, {"member": "ZrO2", "note": "The bare film that its change counts from is only metastable, 0.03 J/m² over one that has left the phase, in r²SCAN+rVV10.", "r²SCAN+rVV10": -0.08}, {"member": "Hf0.5Zr0.5O2", "note": "The bare film that its change counts from is only metastable, 0.04 J/m² over one that has left the phase, in r²SCAN+rVV10.", "r²SCAN+rVV10": 0.13}]}, {"quantity": "the polar shift in the film's middle, as a percentage of the crystal's", "methods_and_checks": ["Single points, in VASP unless another code is named, on r²SCAN+rVV10 structures that the learned potential PET-MAD searched, at 0 K with static nuclei. One-shot HSE06 is HSE06's energy and levels on r²SCAN+rVV10's orbitals, without self-consistency. It hasn't been checked against measurements. A search with twice the effort, from another seed, found a lower form, by over 0.02 J/m², in 3 of 34 films with an ending or moved ions that keep their phase. The largest gain was 0.09 J/m², or 8% of their mean surface energy. The records give the forms so found, but a film with no such start may have missed as much. With hydrogen on the faces, the levels depend on which of several nearly tied arrangements is lowest. In 33 of our first 94 watered films with several forms, those within 0.1 eV of each other differed by over 0.5 eV in the vacuum's step, and by up to 1.9 eV, or 30% of an ionisation energy."], "members": [{"member": "HfO2", "note": "The bare film that its change counts from is only metastable, 0.06 J/m² over one that has left the phase, in r²SCAN+rVV10.", "r²SCAN+rVV10": 87.0}, {"member": "ZrO2", "note": "The bare film that its change counts from is only metastable, 0.03 J/m² over one that has left the phase, in r²SCAN+rVV10.", "r²SCAN+rVV10": 76.0}, {"member": "Hf0.5Zr0.5O2", "note": "The bare film that its change counts from is only metastable, 0.04 J/m² over one that has left the phase, in r²SCAN+rVV10.", "r²SCAN+rVV10": 83.0}]}]}